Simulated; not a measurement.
{"formula": "Ti4SiN2", "space_group": "Cmcm", "property": "surface energy and work function", "of": {"face": "(0 0 1)", "terminations": ["TiSi, with Ti at 1.52 Å beneath it as cut", "Ti, with N at 0.47 Å beneath it as cut"]}, "method": {"name": "r²SCAN on a slab", "program": "dft", "known_error": "In our r²SCAN tests, work functions were 0.2 eV too low on average and up to 0.7 (37 faces of 16 crystals), and five elements' mean surface energies within 21% of measurement; compounds' are untested."}, "notes": ["The surface stress is rough: in our test on one face of a metal, it went from 0.8 to 1.9 N/m with the mesh and the thickness.", "The cut breaks 31.3 Ti–Ti (2.86 to 3.19 Å), 18.8 Ti–Si (2.55 to 2.87 Å) and 6.3 Ti–N (2.07 Å) bonds per nm², for the two new faces together.", "The slab's two sides differ, so its energy and stress are their means, and any pair of numbers is in the order of the terminations.", "The slab is bare and stoichiometric. A learned potential (PET-OMat) chose its cut and starting positions, from which r²SCAN relaxed it, with its middle held. A reconstruction may have been missed, and no other thickness was tried."], "structure": {"cell": {"a": 3.149, "b": 10.136, "c": 10.596}, "sites": [["Ti", "4a", 0, 0, 0], ["Ti", "4c", 0, 0.4185, 0.25], ["Ti", "8f", 0, 0.2629, 0.6061], ["Si", "4c", 0, 0.1081, 0.25], ["N", "8f", 0, 0.3652, 0.0615]], "relaxed_in": "r²SCAN", "starting_structure": "a calculated one from the Alexandria database", "slab": {"atoms": 14, "thickness_A": 10.6, "surface_cell": {"a": 3.15, "b": 5.31, "gamma": 72.7}}}, "values": {"mean_surface_energy_J_per_m2": 2.28, "work_function_eV": [3.97, 3.53], "mean_tensile_surface_stress_averaged_over_directions_N_per_m": 3.3, "outer_atoms_move_out_from_slab_middle_A": [{"Ti": -0.15, "Si": 0.12}, {"Ti": -0.06}]}, "ground_state": {"method": "r²SCAN", "program": "dft", "energy_above_hull_meV_per_atom": 49, "magnetic_order": "none"}, "run_times": {"this_property": ["The learned potential PET-OMat, first guess at the structure, which DFT may not use (14 atoms): 8 s on 4 vCPUs (AMD EPYC).", "The learned potential PET-OMat, screening and relaxations of candidate slabs, 3 runs (at most 112 atoms): from 28 s (1 face) to 6.3 min (14 faces) on 16 vCPUs (AMD EPYC), summing to 7.3 min.", "r²SCAN relaxation in a fixed cell (70 atoms, 24 k-points, cell with vacuum, 6 steps): 5 s on one H100 GPU.", "r²SCAN single point (70 atoms, 48 k-points, cell with vacuum): 5 s on one H100 GPU.", "r²SCAN single point (14 atoms, 1,392 k-points): 50 s on 4 vCPUs (AMD EPYC 9R45).", "r²SCAN relaxation in a fixed cell (98 atoms, 16 k-points, cell with vacuum, 5 steps): 49 s on 16 vCPUs (AMD EPYC).", "r²SCAN relaxation in a fixed cell (14 atoms, 84 k-points, cell with vacuum, 6 steps): 2.1 min on 4 vCPUs (Intel Xeon Platinum 8488C).", "r²SCAN single point, 2 runs: 37 s (14 atoms, 1,512 k-points) and 1.8 min (98 atoms, 36 k-points, cell with vacuum) on 16 vCPUs.", "r²SCAN single point, 2 runs (14 atoms): 76 s (1,386 k-points) and 2.8 min (198 k-points, cell with vacuum) on 4 vCPUs (Intel Xeon).", "Together these used 3.3 vCPU-hours and 10 s of an H100.", "These runs were for 3 cuts of its faces together."]}}